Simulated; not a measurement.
{"material": "amorphous MgSrO₂ on monolayer WSe₂", "family": "amorphous insulators on monolayer channels", "design": {"channel": "WSe2", "host": "Sr", "guest": "Mg", "share": 0.5, "nitrogen": 0}, "what": "one periodic stack of amorphous MgSrO₂ and monolayer WSe₂, with two interfaces", "formula": "Mg34Sr34W12H8O72Se24", "method": "A stack is periodic, with one perfect trigonal prismatic sheet of 12 formula units between the two faces of a film of the insulator. The film was melted and quenched alone by the learned potential PET-MAD, with every mass set to 25 u, and four hydrogens on each face, which extra anions balance (two H₂O in an oxide). Restraints kept it within 21 Å, the anions apart, and each hydrogen on an anion near its face. That potential, with D3's dispersion, laid the sheet on the film and set the stack's height. Then r²SCAN+rVV10 relaxed its atoms for up to about eight steps at Γ, and r²SCAN at one other k-point lined up the sheet and the film's middle by the potentials at their atoms. The insulator's edges are medians over 6 cells of the glass alone, which PET-MAD quenched and r²SCAN relaxed. They are from PBE0 with 1/ε∞ of exact exchange, in one snapshot of PET-MAD's zero-point and 300 K vibrations. The sheet is cut from the 2H crystal, as r²SCAN+rVV10 relaxes that. Its edges are the free sheet's in HSE06, each moved as spin–orbit coupling moves r²SCAN's. The code is our DFT code, but for the crystal, the spin–orbit shifts and the glass's ε∞, which are VASP's.", "check_against_measurements": {"summary": "This method failed its check, against 20 barriers for holes by photoemission on MoS₂ and WS₂ of one or more layers. A change of insulator was 1.31 eV off (root mean square), where 0.5 was allowed and predicting no change gives 1.28. The values were 1.0 eV off, and the worst, one each of TiO₂ and ZnO, 2.5 eV. Three changes of channel on silica were 0.95 eV off, against 0.57. Six conduction edges by internal photoemission were from 0.4 eV too low to 1.4 eV too high. These figures are from before hydrogen was tethered to the anions in the melt. The channel's gap, which the barrier for electrons subtracts, is unchecked, as are the density, the permittivity and the bonds.", "properties": {}}, "caveats": ["The barriers rest on the dipoles of the film's faces, which the potential and the assumed amount of hydrogen set, and the standard errors leave that out. The potential feels no long-range field, and nothing keeps a film unpolarised. So a stack's barriers are for the film's middle, between faces whose own can differ by 2 eV. An insulator that is grown on a sheet may meet it quite differently, and its screening of the sheet's gap isn't included.", "A stack has a gap if r²SCAN gives it over 0.3 eV at its one k-point. The others are averaged in, and the mean is unsound if they are the majority.", "By our own rule, a cell is partly crystallised if its cations' strongest Bragg peak is over half a perfect crystal's. Glassy ones have 0.15 to 0.4 of it, and some lie between.", "The hybrid's gaps of these glasses can miss those of real films by about 2 eV either way. Silica's is 9.9 eV against a measured 8.9 (Afanas'ev and Stesmans, 2000).", "The quick quench leaves defects in some films, such as molecules of water, or silicon with under four anions."], "this_stack": {"electron_barrier_ev": 2.91, "hole_barrier_ev": 0.248, "r2scan_gap_at_one_k_point_ev": 0.413}, "mean_of_all_stacks": {"electron_barrier_ev": 2.59, "hole_barrier_ev": 0.567, "percent_with_a_gap": 87.5}, "partly_crystallised": false, "strongest_bragg_peak_of_the_cations": 0.221, "closest_pair_across_without_hydrogen": {"atoms": "Se–O", "angstrom": 2.69}, "hydrogens_on_no_anion": 0, "oxygens_with_two_or_more_hydrogens": 0, "quench_ps": 15.0, "structure_from_learned_potential": {"lattice_angstrom": [[11.424, 0.0, 0.0], [-5.712, 9.894, 0.0], [0.0, 0.0, 27.106]], "sites_fractional": [["W", 0.1619, 0.6669, 0.0585], ["Se", 0.8301, 0.3347, 0.9964], ["Se", 0.8303, 0.3346, 0.1199], ["W", 0.3292, 0.0022, 0.0576], ["Se", 0.9956, 0.6676, 0.9972], ["Se", 0.9955, 0.6678, 0.1196], ["W", 0.163, 0.1682, 0.0573], ["Se", 0.8285, 0.8346, 0.9974], ["Se", 0.8295, 0.8339, 0.1195], ["W", 0.3292, 0.5002, 0.0575], ["Se", 0.9948, 0.1669, 0.9974], ["Se", 0.9981, 0.1688, 0.1198], ["W", 0.4958, 0.8336, 0.0592], ["Se", 0.1624, 0.5012, 0.9965], ["Se", 0.163, 0.4999, 0.1188], ["W", 0.4956, 0.3351, 0.057], ["Se", 0.162, 0.0001, 0.9961], ["Se", 0.1637, 0.003, 0.118], ["W", 0.6614, 0.667, 0.0587], ["Se", 0.3291, 0.3344, 0.9952], ["Se", 0.3293, 0.3336, 0.1186], ["W", 0.8301, 0.0018, 0.0592], ["Se", 0.4962, 0.6685, 0.9967], ["Se", 0.4938, 0.6652, 0.1196], ["W", 0.6641, 0.1694, 0.0583], ["Se", 0.33, 0.8339, 0.998], ["Se", 0.3281, 0.8356, 0.1194], ["W", 0.8295, 0.5004, 0.0584], ["Se", 0.4973, 0.1682, 0.9964], ["Se", 0.4958, 0.1694, 0.1179], ["W", 0.9962, 0.8348, 0.0582], ["Se", 0.6641, 0.5026, 0.9976], ["Se", 0.6614, 0.4991, 0.1191], ["W", 0.9961, 0.3342, 0.0581], ["Se", 0.6629, 0.0006, 0.9988], ["Se", 0.6625, 0.0021, 0.1203], ["O", 0.3579, 0.6674, 0.7499], ["O", 0.6713, 0.057, 0.8096], ["Mg", 0.4459, 0.9965, 0.3535], ["Sr", 0.3979, 0.2816, 0.8534], ["O", 0.6517, 0.7021, 0.4648], ["Mg", 0.0572, 0.2856, 0.8404], ["O", 0.3494, 0.057, 0.5107], ["Mg", 0.7122, 0.8865, 0.4861], ["O", 0.9378, 0.8438, 0.3274], ["Mg", 0.4043, 0.9298, 0.4852], ["Sr", 0.2828, 0.8589, 0.2507], ["Mg", 0.2487, 0.5869, 0.5184], ["Sr", 0.7517, 0.585, 0.321], ["O", 0.5725, 0.9322, 0.4729], ["Mg", 0.3907, 0.5828, 0.2193], ["O", 0.5744, 0.4142, 0.4898], ["Mg", 0.1124, 0.9858, 0.3002], ["Sr", 0.9219, 0.0947, 0.3455], ["Mg", 0.2212, 0.0554, 0.5588], ["Sr", 0.8478, 0.7874, 0.4147], ["O", 0.9376, 0.2061, 0.6194], ["Mg", 0.5333, 0.0863, 0.6705], ["O", 0.5864, 0.7688, 0.8355], ["O", 0.7104, 0.0794, 0.6914], ["Sr", 0.8594, 0.2388, 0.5396], ["O", 0.9644, 0.1062, 0.8762], ["Mg", 0.1797, 0.8505, 0.8446], ["Sr", 0.7904, 0.2675, 0.7707], ["Sr", 0.9465, 0.4289, 0.3463], ["Mg", 0.9837, 0.5769, 0.6844], ["O", 0.5582, 0.6759, 0.2548], ["Sr", 0.5577, 0.233, 0.5521], ["O", 0.3091, 0.0736, 0.62], ["Sr", 0.4912, 0.4923, 0.4191], ["O", 0.5566, 0.0348, 0.6008], ["O", 0.0835, 0.915, 0.2323], ["Sr", 0.7046, 0.9705, 0.8806], ["O", 0.3417, 0.4069, 0.2459], ["Mg", 0.1747, 0.3332, 0.2872], ["O", 0.2481, 0.3958, 0.6967], ["O", 0.3282, 0.2313, 0.419], ["Mg", 0.9246, 0.6886, 0.7655], ["Sr", 0.1184, 0.472, 0.7554], ["O", 0.7059, 0.6987, 0.5724], ["O", 0.0853, 0.6991, 0.7377], ["O", 0.4162, 0.8203, 0.3261], ["O", 0.7012, 0.5652, 0.2311], ["O", 0.2932, 0.019, 0.3235], ["Mg", 0.1865, 0.4493, 0.405], ["O", 0.2664, 0.6383, 0.2373], ["Mg", 0.5964, 0.3614, 0.7518], ["O", 0.3137, 0.5165, 0.4611], ["Sr", 0.3661, 0.3878, 0.5278], ["O", 0.8135, 0.5134, 0.3908], ["O", 0.1561, 0.1817, 0.5473], ["O", 0.6436, 0.1279, 0.3634], ["Sr", 0.3165, 0.8597, 0.5977], ["O", 0.0335, 0.2127, 0.7737], ["Sr", 0.123, 0.9082, 0.6715], ["Mg", 0.2843, 0.0568, 0.4434], ["Mg", 0.8089, 0.2582, 0.6515], ["O", 0.5146, 0.0058, 0.8981], ["Sr", 0.8221, 0.8336, 0.2435], ["O", 0.0887, 0.9277, 0.4454], ["Sr", 0.945, 0.4867, 0.4587], ["O", 0.0083, 0.2916, 0.4079], ["O", 0.2781, 0.4829, 0.3388], ["O", 0.8225, 0.9948, 0.427], ["O", 0.9762, 0.3976, 0.8309], ["O", 0.7777, 0.3582, 0.5968], ["Mg", 0.534, 0.5956, 0.6065], ["O", 0.8437, 0.614, 0.6588], ["Sr", 0.6624, 0.6251, 0.8069], ["Sr", 0.1334, 0.7916, 0.3751], ["Sr", 0.3713, 0.2672, 0.6673], ["O", 0.4969, 0.0905, 0.2343], ["Sr", 0.6819, 0.9252, 0.6142], ["Mg", 0.4527, 0.5213, 0.3082], ["O", 0.8526, 0.8104, 0.743], ["O", 0.5225, 0.4157, 0.6046], ["Sr", 0.0509, 0.1318, 0.4615], ["O", 0.9147, 0.933, 0.6362], ["O", 0.4737, 0.4353, 0.7533], ["O", 0.944, 0.3919, 0.6958], ["O", 0.3659, 0.9557, 0.7037], ["Sr", 0.9591, 0.5943, 0.5765], ["O", 0.0883, 0.6525, 0.2992], ["O", 0.3615, 0.5697, 0.575], ["O", 0.1724, 0.7009, 0.8859], ["Mg", 0.2383, 0.2939, 0.7598], ["O", 0.1487, 0.165, 0.3156], ["Sr", 0.0209, 0.9906, 0.8059], ["Sr", 0.72, 0.1559, 0.2744], ["O", 0.778, 0.4977, 0.7778], ["O", 0.7382, 0.2478, 0.4703], ["Mg", 0.7846, 0.7461, 0.675], ["O", 0.7811, 0.3991, 0.2669], ["Mg", 0.4251, 0.5586, 0.7152], ["Mg", 0.3203, 0.2095, 0.3478], ["Sr", 0.0248, 0.5019, 0.2294], ["Mg", 0.2508, 0.6343, 0.3157], ["O", 0.2577, 0.387, 0.829], ["O", 0.6373, 0.4751, 0.8769], ["Mg", 0.5813, 0.8057, 0.307], ["Sr", 0.9008, 0.5373, 0.864], ["O", 0.9894, 0.3099, 0.2798], ["O", 0.1513, 0.5992, 0.3954], ["O", 0.902, 0.6619, 0.4974], ["O", 0.2392, 0.0452, 0.8366], ["Mg", 0.0943, 0.8134, 0.4998], ["Sr", 0.4958, 0.3187, 0.2422], ["Sr", 0.5939, 0.8793, 0.7523], ["Mg", 0.7082, 0.0894, 0.4297], ["O", 0.5828, 0.6716, 0.3555], ["Mg", 0.3287, 0.0518, 0.7672], ["O", 0.981, 0.7624, 0.8319], ["O", 0.7459, 0.9652, 0.2845], ["Sr", 0.6099, 0.3008, 0.4157], ["O", 0.5851, 0.6951, 0.6725], ["Sr", 0.1473, 0.4503, 0.6245], ["O", 0.1342, 0.659, 0.6366], ["O", 0.8531, 0.989, 0.5379], ["O", 0.3587, 0.9455, 0.417], ["O", 0.2455, 0.7611, 0.5107], ["Mg", 0.703, 0.6009, 0.51], ["Mg", 0.2822, 0.7878, 0.7395], ["Sr", 0.3493, 0.6568, 0.8424], ["Mg", 0.8888, 0.8398, 0.5688], ["Mg", 0.9943, 0.0946, 0.587], ["Mg", 0.5023, 0.045, 0.8291], ["O", 0.498, 0.3773, 0.3293], ["O", 0.0734, 0.8671, 0.5669], ["Sr", 0.4386, 0.7442, 0.4152], ["Mg", 0.6879, 0.436, 0.6393], ["Sr", 0.9487, 0.1106, 0.6993], ["O", 0.5075, 0.1992, 0.7938], ["O", 0.0552, 0.4606, 0.5351], ["O", 0.6036, 0.2831, 0.687], ["O", 0.2056, 0.108, 0.733], ["O", 0.3388, 0.8828, 0.8033], ["H", 0.762, 0.4585, 0.2468], ["H", 0.634, 0.5965, 0.2344], ["H", 0.1183, 0.9743, 0.2043], ["H", 0.5164, 0.0847, 0.2001], ["H", 0.4414, 0.9781, 0.9207], ["H", 0.0022, 0.1032, 0.9075], ["H", 0.6307, 0.5057, 0.9093], ["H", 0.1801, 0.71, 0.9211]]}, "structure_after_r2scan": {"lattice_angstrom": [[11.424, 0.0, 0.0], [-5.712, 9.894, 0.0], [0.0, 0.0, 27.106]], "sites_fractional": [["W", 0.1567, 0.7202, 0.0563], ["Se", 0.8231, 0.3875, 0.9944], ["Se", 0.8243, 0.3885, 0.1178], ["W", 0.3248, 0.054, 0.0563], ["Se", 0.9911, 0.7208, 0.9941], ["Se", 0.9902, 0.7197, 0.1183], ["W", 0.1572, 0.2222, 0.0561], ["Se", 0.8246, 0.8885, 0.9953], ["Se", 0.8245, 0.8867, 0.1183], ["W", 0.3236, 0.5544, 0.0558], ["Se", 0.9897, 0.2201, 0.9946], ["Se", 0.9924, 0.223, 0.1187], ["W", 0.4896, 0.8876, 0.057], ["Se", 0.1565, 0.5532, 0.9944], ["Se", 0.1572, 0.5538, 0.1172], ["W", 0.4908, 0.3883, 0.0557], ["Se", 0.1577, 0.0543, 0.9948], ["Se", 0.158, 0.0555, 0.1172], ["W", 0.6564, 0.7215, 0.0563], ["Se", 0.3238, 0.3876, 0.9939], ["Se", 0.3247, 0.3887, 0.1176], ["W", 0.8256, 0.0554, 0.0575], ["Se", 0.4903, 0.7226, 0.9944], ["Se", 0.4893, 0.7199, 0.1182], ["W", 0.6571, 0.2212, 0.0564], ["Se", 0.3237, 0.8871, 0.9952], ["Se", 0.3221, 0.8862, 0.1187], ["W", 0.8244, 0.5552, 0.0561], ["Se", 0.4906, 0.2202, 0.9941], ["Se", 0.4907, 0.2224, 0.1175], ["W", 0.9912, 0.8865, 0.0564], ["Se", 0.6577, 0.5561, 0.995], ["Se", 0.6571, 0.5549, 0.1174], ["W", 0.9902, 0.3867, 0.0556], ["Se", 0.6584, 0.0543, 0.9961], ["Se", 0.6577, 0.0551, 0.1185], ["O", 0.3563, 0.6591, 0.7503], ["O", 0.6769, 0.0617, 0.8155], ["Mg", 0.4452, 0.9704, 0.355], ["Sr", 0.4046, 0.2839, 0.8517], ["O", 0.641, 0.6791, 0.4609], ["Mg", 0.0605, 0.281, 0.8409], ["O", 0.3509, 0.0374, 0.5115], ["Mg", 0.7082, 0.8543, 0.4974], ["O", 0.9405, 0.8144, 0.3247], ["Mg", 0.3981, 0.9036, 0.4847], ["Sr", 0.2879, 0.8335, 0.2503], ["Mg", 0.2444, 0.5712, 0.5171], ["Sr", 0.7433, 0.5505, 0.3194], ["O", 0.5713, 0.9082, 0.4788], ["Mg", 0.3862, 0.5699, 0.217], ["O", 0.5726, 0.3977, 0.4892], ["Mg", 0.1129, 0.9628, 0.2979], ["Sr", 0.9225, 0.0772, 0.3475], ["Mg", 0.236, 0.0433, 0.5633], ["Sr", 0.8367, 0.7673, 0.4113], ["O", 0.9366, 0.1899, 0.6223], ["Mg", 0.5115, 0.083, 0.6644], ["O", 0.5881, 0.7674, 0.8362], ["O", 0.7195, 0.0774, 0.6967], ["Sr", 0.8558, 0.219, 0.5423], ["O", 0.9696, 0.1011, 0.8776], ["Mg", 0.1954, 0.8501, 0.8478], ["Sr", 0.7886, 0.2603, 0.7699], ["Sr", 0.9427, 0.4045, 0.3479], ["Mg", 0.9833, 0.5728, 0.6837], ["O", 0.5545, 0.6608, 0.2513], ["Sr", 0.5629, 0.2183, 0.5494], ["O", 0.3384, 0.0664, 0.6225], ["Sr", 0.4821, 0.4591, 0.4166], ["O", 0.5694, 0.0305, 0.6018], ["O", 0.0867, 0.8998, 0.2289], ["Sr", 0.7079, 0.964, 0.8823], ["O", 0.3307, 0.3944, 0.2461], ["Mg", 0.1736, 0.3121, 0.2915], ["O", 0.2513, 0.3916, 0.6957], ["O", 0.3322, 0.2097, 0.4186], ["Mg", 0.9347, 0.6868, 0.7695], ["Sr", 0.1179, 0.4631, 0.7542], ["O", 0.6944, 0.7186, 0.562], ["O", 0.0869, 0.6976, 0.7362], ["O", 0.4202, 0.7963, 0.3272], ["O", 0.6761, 0.5176, 0.2302], ["O", 0.2937, 0.9952, 0.3223], ["Mg", 0.1818, 0.4278, 0.4096], ["O", 0.2678, 0.6386, 0.207], ["Mg", 0.597, 0.3588, 0.7506], ["O", 0.3166, 0.5018, 0.4621], ["Sr", 0.3698, 0.3816, 0.5295], ["O", 0.8062, 0.4865, 0.391], ["O", 0.176, 0.1757, 0.5572], ["O", 0.6434, 0.1021, 0.3654], ["Sr", 0.3288, 0.8313, 0.5969], ["O", 0.0415, 0.2094, 0.7742], ["Sr", 0.1341, 0.8993, 0.6711], ["Mg", 0.2823, 0.0369, 0.4451], ["Mg", 0.8068, 0.2465, 0.653], ["O", 0.5104, 0.9971, 0.9042], ["Sr", 0.8203, 0.8088, 0.2451], ["O", 0.0853, 0.9092, 0.4454], ["Sr", 0.9353, 0.4696, 0.4604], ["O", 0.0058, 0.2675, 0.4096], ["O", 0.2813, 0.4641, 0.3433], ["O", 0.8163, 0.9674, 0.4289], ["O", 0.9815, 0.3968, 0.8317], ["O", 0.779, 0.3481, 0.597], ["Mg", 0.5376, 0.6016, 0.6044], ["O", 0.8454, 0.611, 0.6538], ["Sr", 0.6615, 0.628, 0.802], ["Sr", 0.1281, 0.7757, 0.3762], ["Sr", 0.37, 0.267, 0.6633], ["O", 0.4982, 0.0753, 0.2311], ["Sr", 0.6939, 0.9256, 0.6196], ["Mg", 0.4513, 0.5036, 0.3068], ["O", 0.863, 0.8056, 0.7462], ["O", 0.5317, 0.4241, 0.6024], ["Sr", 0.0404, 0.1043, 0.4664], ["O", 0.9169, 0.9191, 0.6386], ["O", 0.4739, 0.4324, 0.7535], ["O", 0.9417, 0.3879, 0.6956], ["O", 0.373, 0.947, 0.7073], ["Sr", 0.9662, 0.5794, 0.5762], ["O", 0.1113, 0.6314, 0.2979], ["O", 0.3596, 0.5685, 0.5753], ["O", 0.2272, 0.7317, 0.8934], ["Mg", 0.2454, 0.2915, 0.759], ["O", 0.1485, 0.1409, 0.3156], ["Sr", 0.0332, 0.9879, 0.8078], ["Sr", 0.7176, 0.1345, 0.2758], ["O", 0.7794, 0.4964, 0.7782], ["O", 0.7328, 0.2261, 0.4727], ["Mg", 0.792, 0.7413, 0.679], ["O", 0.7966, 0.3843, 0.2679], ["Mg", 0.4271, 0.5567, 0.7138], ["Mg", 0.3171, 0.1807, 0.3484], ["Sr", 0.0337, 0.4793, 0.2313], ["Mg", 0.2507, 0.6179, 0.3345], ["O", 0.2616, 0.3827, 0.8302], ["O", 0.6358, 0.4794, 0.8759], ["Mg", 0.5837, 0.7862, 0.3058], ["Sr", 0.8781, 0.5181, 0.8614], ["O", 0.9901, 0.2867, 0.2831], ["O", 0.1392, 0.5738, 0.3975], ["O", 0.8956, 0.6502, 0.5018], ["O", 0.2514, 0.0433, 0.8382], ["Mg", 0.0905, 0.8021, 0.5023], ["Sr", 0.4694, 0.2843, 0.243], ["Sr", 0.5772, 0.89, 0.7552], ["Mg", 0.7072, 0.0649, 0.434], ["O", 0.5924, 0.6504, 0.3523], ["Mg", 0.341, 0.0506, 0.7668], ["O", 0.9963, 0.7539, 0.8363], ["O", 0.7501, 0.9459, 0.2847], ["Sr", 0.6043, 0.2726, 0.4165], ["O", 0.5925, 0.6922, 0.672], ["Sr", 0.1442, 0.4358, 0.6246], ["O", 0.1375, 0.6486, 0.6371], ["O", 0.8726, 0.9897, 0.5381], ["O", 0.3547, 0.9256, 0.4174], ["O", 0.234, 0.7415, 0.5127], ["Mg", 0.6964, 0.5865, 0.5089], ["Mg", 0.2803, 0.7796, 0.7428], ["Sr", 0.3515, 0.6426, 0.8422], ["Mg", 0.89, 0.8252, 0.5716], ["Mg", 0.0046, 0.0845, 0.5908], ["Mg", 0.5073, 0.0489, 0.8348], ["O", 0.4899, 0.3521, 0.3277], ["O", 0.0787, 0.8605, 0.57], ["Sr", 0.4787, 0.7282, 0.419], ["Mg", 0.6892, 0.4297, 0.6373], ["Sr", 0.9467, 0.0945, 0.7026], ["O", 0.5184, 0.2004, 0.7949], ["O", 0.053, 0.4399, 0.5345], ["O", 0.5978, 0.2795, 0.6856], ["O", 0.2171, 0.1065, 0.7328], ["O", 0.3533, 0.8813, 0.8054], ["H", 0.7585, 0.4232, 0.2456], ["H", 0.619, 0.5604, 0.2305], ["H", 0.1237, 0.9663, 0.203], ["H", 0.5208, 0.0679, 0.1974], ["H", 0.4223, 0.9186, 0.9087], ["H", 0.0167, 0.0954, 0.9061], ["H", 0.6292, 0.5242, 0.905], ["H", 0.1575, 0.6769, 0.9167]]}, "definitions": "The barrier for holes is the channel's valence edge less the insulator's, and that for electrons is the insulator's conduction edge less the channel's. By our own rule, the glass's valence edge passes over one filled level for every 20 anions, which in oxides usually puts it 0.2 to 0.7 eV under the highest, and with nitrogen can put it further. Its conduction edge passes over up to as many empty levels that are spread over fewer than ten atoms.", "run_times": ["r²SCAN and HSE06 on the channel in our DFT code, 2 runs (3 to 12 atoms): 24 to 45 s each on 16 vCPUs (AMD EPYC, Intel Xeon).", "melt, quench and vibrations of the glass with PET-MAD, 6 runs (116 atoms): 2,060 to 2,735 s each on 4 vCPUs (AMD EPYC).", "r²SCAN relaxation of the glass in our DFT code, 6 runs (116 atoms): 131 to 851 s each on 16 vCPUs (AMD EPYC).", "levels of the glass in our DFT code, once with HSE06 and twice with dielectric-dependent PBE0, 6 runs (116 atoms): 345 to 571 s each on 16 vCPUs (AMD EPYC, Intel Xeon).", "melt and quench of the film with PET-MAD, 16 runs (148 atoms): 2,002 to 3,001 s each on 4 vCPUs (AMD EPYC).", "relaxation of the sheet on the film with PET-MAD and D3, 16 runs (184 atoms): 338 to 1,171 s each on 4 vCPUs (AMD EPYC, Intel Xeon).", "r²SCAN+rVV10 relaxation of the stack in our DFT code, 16 runs (184 atoms): 111 to 440 s each on 16 vCPUs (AMD EPYC, Intel Xeon)."]}